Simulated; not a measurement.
{"material": "amorphous Zr₅₆Ti₄₄ oxide", "nominal_atomic_percent": {"O": 66.67, "Ti": 14.67, "Zr": 18.67}, "how_its_cells_were_made": "The learned potential PET-MAD-S 1.6 cooled 6 melts of about 102 atoms (starting temperature 3600 to 3900 K) at 79 to 86 K/ps, with its pressure corrected to DFT's, to 45% of their starting temperature, and then to 300 K in a few ps. VASP, in r²SCAN+rVV10 without spin, then relaxed each glass's atoms and volume at 0 K. Springs kept the hot anions from pairing. So fast a quench leaves more disorder than a real glass has, and the composition may really crystallise or unmix.", "cell": "Number 4 of 6. One cell's values scatter about the glass's.", "atoms_in_the_cell": {"O": 68, "Ti": 15, "Zr": 19}, "structure": {"method": "A learned potential's quench, last relaxed in r²SCAN+rVV10 by our DFT code.", "cubic_cell_side_angstrom": 10.721, "positions_angstrom": {"O": [[8.87, 6.61, 9.39], [5.69, 2.86, 1.41], [1.88, 2.74, 8.85], [3.08, 7.27, 0.81], [7.7, 3.58, 6.61], [10.7, 10.72, 3.16], [0.02, 3.23, 6.36], [1.15, 6.32, 6.11], [3.4, 9.57, 6.62], [0.89, 4.36, 0.4], [8.67, 2.34, 2.51], [6.16, 5.86, 10.14], [9.5, 5.53, 5.27], [4.45, 10.52, 3.02], [3.69, 2.22, 10.4], [5.66, 7.96, 2.44], [5.21, 0.72, 8.64], [3.02, 5.13, 9.46], [0.74, 2.81, 3.56], [0.53, 9.5, 5.74], [8.34, 4.15, 0.49], [3.03, 1.48, 6.61], [8.28, 7.22, 6.81], [0.5, 1.89, 1.0], [4.96, 2.77, 4.28], [2.82, 8.25, 4.3], [7.0, 4.54, 4.35], [2.53, 8.34, 8.75], [0.39, 4.92, 8.42], [3.55, 6.14, 7.03], [3.1, 4.64, 1.32], [4.38, 3.38, 7.62], [8.06, 9.36, 2.86], [6.14, 3.58, 9.4], [7.77, 1.3, 9.92], [5.85, 1.77, 6.27], [7.92, 6.52, 2.61], [4.49, 5.58, 3.9], [6.96, 0.75, 3.67], [10.38, 7.96, 4.01], [6.47, 5.75, 7.41], [4.87, 7.38, 8.99], [8.2, 0.88, 7.33], [6.17, 10.63, 1.19], [0.75, 6.96, 10.12], [2.66, 4.08, 5.33], [9.06, 1.43, 4.9], [6.62, 8.45, 10.43], [2.3, 10.67, 1.31], [1.0, 8.32, 1.97], [5.65, 5.39, 1.7], [0.51, 9.7, 9.67], [0.2, 8.0, 7.77], [3.14, 2.16, 2.3], [4.14, 9.47, 10.65], [0.18, 0.83, 7.53], [8.67, 9.43, 5.69], [6.2, 8.89, 7.46], [1.59, 5.72, 3.53], [9.05, 0.3, 1.19], [10.19, 6.07, 1.42], [6.64, 6.98, 5.03], [8.51, 9.17, 8.85], [9.27, 8.64, 0.47], [9.72, 3.09, 9.4], [2.74, 0.09, 8.88], [2.26, 0.04, 4.15], [5.67, 9.41, 4.85]], "Ti": [[2.49, 3.71, 10.52], [6.54, 4.19, 0.39], [7.71, 5.32, 5.91], [1.38, 1.44, 2.5], [0.24, 2.85, 8.07], [9.48, 0.34, 6.29], [10.01, 8.3, 9.52], [3.52, 1.68, 8.53], [6.32, 6.34, 3.3], [3.96, 2.79, 5.9], [6.23, 9.85, 2.94], [1.03, 9.34, 3.76], [8.79, 0.63, 3.09], [3.7, 9.79, 4.74], [7.01, 8.62, 5.85]], "Zr": [[4.22, 0.7, 1.16], [1.53, 6.11, 1.55], [3.02, 6.24, 5.06], [7.13, 7.38, 8.69], [4.41, 3.84, 2.65], [2.06, 9.03, 0.17], [7.03, 2.49, 4.85], [1.75, 6.41, 8.19], [10.1, 7.52, 5.95], [9.98, 5.15, 10.17], [5.09, 7.35, 0.52], [1.4, 9.85, 7.62], [0.56, 4.3, 4.81], [4.89, 5.23, 8.47], [7.78, 10.11, 10.63], [9.41, 7.75, 2.25], [9.25, 2.17, 0.55], [6.77, 2.05, 8.13], [4.39, 9.35, 8.49]]}}, "density": {"method": "The volume that VASP's r²SCAN+rVV10 gave after the learned potential's quench.", "known_error": "It was 4% from the measured density (root mean square) in 45 oxide glasses and dense films.", "g_per_cm3": 4.77}, "thermal_conductivity": {"method": "Calculated by the harmonic theory of Allen and Feldman, in r²SCAN+rVV10 without spin, by our plane-wave PAW DFT code. That relaxed the cell's atoms again at its volume, to 0.003 eV/Å, and found its force constants by perturbation theory, at 500 eV and Γ. They were interpolated to 4×4×4 wavevectors, with the long-ranged forces of the Born charges. A mode's diffusivity sums its couplings to the others by the heat flux, and we gave that sum's delta function a Gaussian's standard deviation of 1.2 meV, which is four spacings of the lower half of the modes. The modes have Bose–Einstein statistics, and the structure is frozen at every temperature. Anharmonicity, the long free paths of sound waves, any electrons' heat and a film's interfaces are left out.", "known_error": "It usually reads low, and it failed its check on films. For about 55 bulk oxide glasses at room temperature, it gave a median 0.8 of the measured value, and 0.65 to 1.1 for eight in ten. About a quarter of those were measured as diffusivities, which we multiplied by our own heat capacities. For 19 oxide and nitride films the median was 0.8 too, but that range was 0.5 to 1.6, and it predicted the changes between one laboratory's films no better than assuming none. In–Zn and In–Ga–Zn oxides read 0.45 to 0.75, and no oxide of Hf or Zr could be checked. Other temperatures are nearly unchecked, and the cold values can be much lower still, as Si₃N₄'s was at 100 K.", "at_300_k_w_per_m_k": 1.11, "along_x_y_and_z_at_300_k_w_per_m_k": [1.11, 1.04, 1.19], "by_temperature_w_per_m_k": {"100 K": 0.503, "150 K": 0.736, "200 K": 0.906, "250 K": 1.03, "300 K": 1.11, "400 K": 1.22, "500 K": 1.28, "600 K": 1.32}}, "dielectric_response": {"method": "Perturbation theory in r²SCAN+rVV10 by our DFT code, on a shifted 2×2×2 mesh, with the ions' part from the harmonic modes at Γ. One soft mode can dominate that part in a cell.", "known_error": "These weren't themselves checked against measurements. In 356 oxide cells both constants were a median 2% above those of a method in VASP, whose static constant erred by about 25% against measured oxides. That one was 1.6 to 1.8 times too high for five of nine films with much La or Zr, and only 0.4 to 0.6 of the four highest measured constants, those of Nb₂O₅, SrTa₂O₆, LaLuO₃ and a bismuth borate.", "electronic_dielectric_constant": 4.99, "static_dielectric_constant": 28.0, "mean_born_charges_e": {"O": -2.61, "Ti": 5.0, "Zr": 5.39}}, "run_times": ["r²SCAN+rVV10 relaxation, perturbation theory with a field and Allen–Feldman sums in our DFT code (102 atoms): 619 s on 16 vCPUs (AMD EPYC)."]}